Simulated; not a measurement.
{"formula": "CaLaCr2O6", "space_group": "Pmn2_1", "property": "electronic permittivity and Born charges", "method": {"name": "HSE06 perturbation theory, with the ions held, on the structure from r²SCAN+U (U = 1 eV on Cr), in its magnetic order and averaged over that order's domains", "program": "dft", "known_error": "In our tests of HSE06 on 15 magnetic insulators, beside four in which it gave no value or didn't finish, the electronic permittivity was typically 6% from the measured one, and no crystal's mean error was much over 10%, except in two compounds of Eu, whose values were 20 and 51% too high."}, "notes": ["The indices and the reflectance, at normal incidence, hold well below the gap and above the vibrations, and the polarisability is by Clausius and Mossotti's relation. A single permittivity is a mean over directions, and the single index and the reflectance follow from the mean electronic permittivity. The principal indices are listed lowest first, and the birefringence is their spread.", "Tensors have x along a and y in the plane of a and b, and a Born tensor is that of the atom at its site's listed position, with a row for each direction of the field. An element's sites are numbered in the structure's order.", "The structure's stability wasn't tested in HSE06.", "The remaining notes are on the crystal's structure and ground state.", "In our tests on oxides, the gap in r²SCAN with a U missed measured ones by 0.5 eV on average, and was about as often too wide as too narrow.", "r²SCAN+U can choose the wrong magnetic order, or give one to a crystal that really has none."], "caution": "Some of these results are doubtful; see the notes after them.", "structure": {"cell": {"a": 7.723, "b": 5.372, "c": 5.375}, "sites": [["Ca", "2a", 0, 0.2157, 0], ["La", "2a", 0, 0.7287, 0.4919], ["Cr", "4b", 0.2496, 0.2512, 0.4942], ["O", "2a", 0, 0.2602, 0.5642], ["O", "2a", 0, 0.764, 0.9352], ["O", "4b", 0.2132, 0.4653, 0.2083], ["O", "4b", 0.2189, 0.9705, 0.2732]], "relaxed_in": "r²SCAN+U (U = 1 eV on Cr)", "starting_structure": "a calculated one from the Materials Project"}, "values": {"electronic_permittivity": 5.98, "refractive_index": 2.45, "principal_refractive_indices": [2.271, 2.508, 2.548], "birefringence": 0.277, "reflectance_below_the_gap": 0.176, "electronic_polarisability_Å3_per_formula_unit": 16.6, "electronic_permittivity_tensor": [[5.16, 0, 0], [0, 6.49, 0], [0, 0, 6.29]], "born_charges_e": [{"site": "Ca", "mean": 2.49, "tensor": [[2.45, 0, 0], [0, 2.51, 0.19], [0, 0.03, 2.51]]}, {"site": "La", "mean": 4.28, "tensor": [[4.19, 0, 0], [0, 4.24, -0.41], [0, -0.11, 4.42]]}, {"site": "Cr", "mean": 4.8, "tensor": [[4.38, -0.02, -0.14], [-0.02, 5.1, 0.29], [0.51, 0.69, 4.9]]}, {"site": "O1", "mean": -2.6, "tensor": [[-4.03, 0, 0], [0, -2.12, 0.08], [0, 0.05, -1.67]]}, {"site": "O2", "mean": -2.67, "tensor": [[-4.03, 0, 0], [0, -1.55, -0.07], [0, -0.05, -2.44]]}, {"site": "O3", "mean": -2.68, "tensor": [[-1.79, 0.1, 0.21], [0.11, -3.16, 1.11], [0.25, 1.18, -3.1]]}, {"site": "O4", "mean": -2.86, "tensor": [[-1.88, -0.27, 0.22], [-0.29, -3.48, -1.31], [0.14, -1.24, -3.22]]}]}, "ground_state": {"method": "r²SCAN+U", "program": "dft", "energy_above_hull_meV_per_atom": 23, "magnetic_order": "antiferromagnetic"}, "notes_on_the_results": {"notes": ["Where the gap without exact exchange is narrow or closed, as it is here, HSE06's electronic permittivity can be far off.", "The remaining notes are on the crystal's structure and ground state.", "In its magnetic order, a distortion strains the crystal by up to 0.7% and shifts atoms by up to 0.03 Å, which is averaged out in the structure that is given."]}, "run_times": {"this_property": ["HSE06 single point (40 atoms, 3×3×3 k-mesh, spin-polarised): 72 min on 16 vCPUs (Intel Xeon).", "HSE06 DFPT permittivity and Born charges with their ground state (40 atoms, 3×3×3 k-mesh, further k-points of its own for the field's response, spin-polarised): 51 min on 32 vCPUs (Intel Xeon).", "Together these used 46 vCPU-hours."]}}